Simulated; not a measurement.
{"formula": "CuMg9O10", "space_group": "C2/m", "property": "orbital make-up of the electronic states", "method": {"name": "r²SCAN, with Löwdin's projections of the states", "program": "our DFT code", "known_error": "In our tests on 61 crystals, our DFT code and VASP agreed within 0.05 eV on a centre and 1 point on a share nine times in ten, but another choice of orbitals often changes a share by 10 to 60% of itself, and typically moves a centre by 0.1 eV, or by 0.3 for an early metal's d and 0.7 for a metal's p."}, "notes": ["Our DFT code projects the states on free atoms' orbitals, made orthogonal by Löwdin's method, and our own script averages over energy, so counts and shares are approximate.", "A shell's centre is the mean energy of the middle 80% of its filled states, over all its element's atoms, and its marks are the means around their 10% and 90% points. Its count includes its share of the bonds, so a formally empty shell has one too.", "What a shell has below the lowest energy that is counted, as in the 2s bands of N, O and F, is left out, so its count can be short.", "Energies are from the valence-band top, and states are counted down to −12 eV. A shell may have gaps between its marks, so its centre is a mean and needn't be a level. Weight in a distant band can pull a mark far out, and the centre too.", "The shares of the highest filled and the lowest empty state are means over any states that are degenerate with them. Those within 0.3 eV can differ, since a flatter band nearby can outweigh that state.", "The rest of the states lies in shells that aren't named, such as most elements' outer s, or in no orbital, as between the atoms. Most metals' empty p shells aren't projected on, so their neighbours' counts and shares take in part of that weight.", "The remaining notes are on the crystal's structure and ground state.", "r²SCAN can choose the wrong magnetic order, or give one to a crystal that really has none."], "caution": "The crystal's structure or ground state is in some doubt; see the notes after the results.", "values": {"filled_shells": {"Cu 3d": {"electrons_per_atom": 9.3, "centre_eV": -2.7, "lower_mark_eV": -5.1, "upper_mark_eV": -0.8}, "O 2p": {"electrons_per_atom": 5.5, "centre_eV": -3.56, "lower_mark_eV": -5.6, "upper_mark_eV": -2.1}}, "shares_within_0.3_eV_of_the_valence_band_top_percent": {"Cu 3d": 58, "O 2p": 39, "the rest": 3}, "shares_within_0.3_eV_of_the_conduction_band_bottom_percent": {"Cu 3d": 64, "O 2p": 31, "the rest": 4}, "shares_of_the_highest_filled_state_percent": {"Cu 3d": 58, "O 2p": 38, "the rest": 4}, "shares_of_the_lowest_empty_state_percent": {"Cu 3d": 63, "O 2p": 31, "the rest": 6}}, "structure": {"cell": {"a": 12.826, "b": 2.993, "c": 9.899, "beta": 101.32}, "sites": [["Cu", "2a", 0, 0, 0], ["Mg", "2d", 0, 0.5, 0.5], ["Mg", "4i", 0.1009, 0, 0.3022], ["Mg", "4i", 0.1995, 0, 0.6004], ["Mg", "4i", 0.3023, 0, 0.898], ["Mg", "4i", 0.403, 0, 0.2004], ["O", "4i", 0.0498, 0, 0.6493], ["O", "4i", 0.1468, 0, 0.9523], ["O", "4i", 0.2517, 0, 0.2484], ["O", "4i", 0.3491, 0, 0.5487], ["O", "4i", 0.4468, 0, 0.8408]], "relaxed_in": "r²SCAN", "starting_structure": "a calculated one from the Materials Project"}, "ground_state": {"method": "r²SCAN", "program": "our DFT code", "energy_above_hull_meV_per_atom": 29, "magnetic_order": "antiferromagnetic"}, "notes_on_the_results": {"notes": ["The remaining notes are on the crystal's structure and ground state.", "Without a U, the gap in r²SCAN of a compound with moments on an open d shell can be several times too narrow."]}, "run_times": {"this_property": ["Our DFT code, r²SCAN single point with density of states (40 atoms, 300 k-points, 1,805-point k-mesh for the density of states, spin-polarised): 3.2 min on 16 vCPUs (AMD EPYC)."]}}